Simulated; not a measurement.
{"series": "infrared bands: on amorphous InGaZnO₄ with 6.9 OH per nm²: first SiH₂L₂ binds at O–H and loses L as HL; and in this step the grafted group loses L as HL to another O–H", "what_changes": "the ligand L", "about": "These values are gathered from the members' own records, and the series may have further members that aren't given here. A pair of members is compared in the methods that have both. The methods disagree on it if two put it in opposite orders, each by more than any stated margin, and it's otherwise too close to tell if one is within that margin. Signs are counted likewise. A percentage is null where the mean size is within the margin. Agreement between methods doesn't show that they're right.", "quantities": [{"quantity": "the harmonic wavenumber of the mean O–H stretch of OH on two A, after the step, in cm⁻¹", "methods_and_checks": ["Plane-wave PAW DFT on slabs in VASP 6.6.1, with each method's force constants at its own minimum, for the atoms around the named group alone. In the quantity's name, M stands for an added group's central atom, A for one of the face's own atoms other than C, N, O or a chalcogen, and Hal for a halogen. A mean is over r²SCAN+rVV10's modes of that motion, by our code's assignment, whatever their phase or intensity, so neither it nor a highest mode need be where a member's band peaks. The other methods' modes are matched to those. Anharmonicity, which these values lack, lowers a stretch of H by about 4%, or more if it's hydrogen-bonded. Against 27 measured bands of groups on oxides and nitrides, mostly as powders or films, r²SCAN+rVV10's wavenumbers (with anharmonicity for stretches of H, and otherwise harmonic) are a median 1.5% off, or 27 cm⁻¹, with 11 too high. 25 are within 6%, and the worst is 9% off. Of 24 differences of 20 cm⁻¹ or more between like bands, 19 have the right sign, and their median error is 60%. 2 more measured bands couldn't be matched with a calculated one. 1 hadn't finished, and couldn't turn the verdict. That missed our marks, which were a median of 2.5%, nine in ten within 6%, four signs in five, and differences to 50%."], "members": [{"member": "NEt₂", "note": "Here it mixes the O–H stretch of OH on Ga and In (50%) and the O–H stretch of OH on two Zn (50%).", "r²SCAN+rVV10": 3768.0, "rev-vdW-DF2": 3637.0, "PBEsol": 3656.0}, {"member": "NHtBu", "note": "Here it mixes the O–H stretch of OH on Ga and In (50%) and the O–H stretch of OH on two Zn (50%).", "r²SCAN+rVV10": 3768.0, "rev-vdW-DF2": 3637.0, "PBEsol": 3656.0}], "agreement": {"margin": 10.0, "all methods": {"on_each_member's_sign": {"agree": 2, "disagree": 0}, "on_each_pair's_order": {"agree": 0, "disagree": 0, "too_close_to_tell": 1}}, "rev-vdW-DF2 against r²SCAN+rVV10": {"on_each_member's_sign": {"agree": 2, "disagree": 0}, "on_each_pair's_order": {"agree": 0, "disagree": 0, "too_close_to_tell": 1}, "mean_difference": -131.0, "mean_absolute_difference_as_percent_of_the_mean_size": 3.5, "mean_absolute_difference_in_changes_between_members_as_percent_of_their_mean_size": null}, "PBEsol against r²SCAN+rVV10": {"on_each_member's_sign": {"agree": 2, "disagree": 0}, "on_each_pair's_order": {"agree": 0, "disagree": 0, "too_close_to_tell": 1}, "mean_difference": -112.0, "mean_absolute_difference_as_percent_of_the_mean_size": 3.0, "mean_absolute_difference_in_changes_between_members_as_percent_of_their_mean_size": null}}}, {"quantity": "the harmonic wavenumber of the mean O–H stretch of weakly hydrogen-bonded OH on two A, after the step, in cm⁻¹", "methods_and_checks": ["Plane-wave PAW DFT on slabs in VASP 6.6.1, with each method's force constants at its own minimum, for the atoms around the named group alone. In the quantity's name, M stands for an added group's central atom, A for one of the face's own atoms other than C, N, O or a chalcogen, and Hal for a halogen. A mean is over r²SCAN+rVV10's modes of that motion, by our code's assignment, whatever their phase or intensity, so neither it nor a highest mode need be where a member's band peaks. The other methods' modes are matched to those. Anharmonicity, which these values lack, lowers a stretch of H by about 4%, or more if it's hydrogen-bonded. Against 27 measured bands of groups on oxides and nitrides, mostly as powders or films, r²SCAN+rVV10's wavenumbers (with anharmonicity for stretches of H, and otherwise harmonic) are a median 1.5% off, or 27 cm⁻¹, with 11 too high. 25 are within 6%, and the worst is 9% off. Of 24 differences of 20 cm⁻¹ or more between like bands, 19 have the right sign, and their median error is 60%. 2 more measured bands couldn't be matched with a calculated one. 1 hadn't finished, and couldn't turn the verdict. That missed our marks, which were a median of 2.5%, nine in ten within 6%, four signs in five, and differences to 50%."], "members": [{"member": "NEt₂", "note": "Here it's the mean O–H stretch of weakly hydrogen-bonded OH on In and Zn.", "r²SCAN+rVV10": 3718.0, "rev-vdW-DF2": 3532.0, "PBEsol": 3509.0}, {"member": "NHtBu", "note": "Here it's the mean O–H stretch of weakly hydrogen-bonded OH on In and Zn.", "r²SCAN+rVV10": 3719.0, "rev-vdW-DF2": 3532.0, "PBEsol": 3509.0}], "agreement": {"margin": 10.0, "all methods": {"on_each_member's_sign": {"agree": 2, "disagree": 0}, "on_each_pair's_order": {"agree": 0, "disagree": 0, "too_close_to_tell": 1}}, "rev-vdW-DF2 against r²SCAN+rVV10": {"on_each_member's_sign": {"agree": 2, "disagree": 0}, "on_each_pair's_order": {"agree": 0, "disagree": 0, "too_close_to_tell": 1}, "mean_difference": -186.0, "mean_absolute_difference_as_percent_of_the_mean_size": 5.0, "mean_absolute_difference_in_changes_between_members_as_percent_of_their_mean_size": null}, "PBEsol against r²SCAN+rVV10": {"on_each_member's_sign": {"agree": 2, "disagree": 0}, "on_each_pair's_order": {"agree": 0, "disagree": 0, "too_close_to_tell": 1}, "mean_difference": -210.0, "mean_absolute_difference_as_percent_of_the_mean_size": 5.6, "mean_absolute_difference_in_changes_between_members_as_percent_of_their_mean_size": null}}}, {"quantity": "the harmonic wavenumber of the mean M–H stretch of MH₂, after the step, in cm⁻¹", "methods_and_checks": ["Plane-wave PAW DFT on slabs in VASP 6.6.1, with each method's force constants at its own minimum, for the atoms around the named group alone. In the quantity's name, M stands for an added group's central atom, A for one of the face's own atoms other than C, N, O or a chalcogen, and Hal for a halogen. A mean is over r²SCAN+rVV10's modes of that motion, by our code's assignment, whatever their phase or intensity, so neither it nor a highest mode need be where a member's band peaks. The other methods' modes are matched to those. Anharmonicity, which these values lack, lowers a stretch of H by about 4%, or more if it's hydrogen-bonded. Against 27 measured bands of groups on oxides and nitrides, mostly as powders or films, r²SCAN+rVV10's wavenumbers (with anharmonicity for stretches of H, and otherwise harmonic) are a median 1.5% off, or 27 cm⁻¹, with 11 too high. 25 are within 6%, and the worst is 9% off. Of 24 differences of 20 cm⁻¹ or more between like bands, 19 have the right sign, and their median error is 60%. 2 more measured bands couldn't be matched with a calculated one. 1 hadn't finished, and couldn't turn the verdict. That missed our marks, which were a median of 2.5%, nine in ten within 6%, four signs in five, and differences to 50%."], "members": [{"member": "NEt₂", "note": "Here it's the mean Si–H stretch of SiH₂ on two O.", "r²SCAN+rVV10": 2162.0, "rev-vdW-DF2": 2096.0, "PBEsol": 2089.0}, {"member": "NHtBu", "note": "Here it's the mean Si–H stretch of SiH₂ on two O.", "r²SCAN+rVV10": 2163.0, "rev-vdW-DF2": 2095.0, "PBEsol": 2089.0}], "agreement": {"margin": 10.0, "all methods": {"on_each_member's_sign": {"agree": 2, "disagree": 0}, "on_each_pair's_order": {"agree": 0, "disagree": 0, "too_close_to_tell": 1}}, "rev-vdW-DF2 against r²SCAN+rVV10": {"on_each_member's_sign": {"agree": 2, "disagree": 0}, "on_each_pair's_order": {"agree": 0, "disagree": 0, "too_close_to_tell": 1}, "mean_difference": -67.0, "mean_absolute_difference_as_percent_of_the_mean_size": 3.1, "mean_absolute_difference_in_changes_between_members_as_percent_of_their_mean_size": null}, "PBEsol against r²SCAN+rVV10": {"on_each_member's_sign": {"agree": 2, "disagree": 0}, "on_each_pair's_order": {"agree": 0, "disagree": 0, "too_close_to_tell": 1}, "mean_difference": -73.5, "mean_absolute_difference_as_percent_of_the_mean_size": 3.4, "mean_absolute_difference_in_changes_between_members_as_percent_of_their_mean_size": null}}}, {"quantity": "the harmonic wavenumber of the mean scissor of MH₂, after the step, in cm⁻¹", "methods_and_checks": ["Plane-wave PAW DFT on slabs in VASP 6.6.1, with each method's force constants at its own minimum, for the atoms around the named group alone. In the quantity's name, M stands for an added group's central atom, A for one of the face's own atoms other than C, N, O or a chalcogen, and Hal for a halogen. A mean is over r²SCAN+rVV10's modes of that motion, by our code's assignment, whatever their phase or intensity, so neither it nor a highest mode need be where a member's band peaks. The other methods' modes are matched to those. Anharmonicity, which these values lack, lowers a stretch of H by about 4%, or more if it's hydrogen-bonded. Against 27 measured bands of groups on oxides and nitrides, mostly as powders or films, r²SCAN+rVV10's wavenumbers (with anharmonicity for stretches of H, and otherwise harmonic) are a median 1.5% off, or 27 cm⁻¹, with 11 too high. 25 are within 6%, and the worst is 9% off. Of 24 differences of 20 cm⁻¹ or more between like bands, 19 have the right sign, and their median error is 60%. 2 more measured bands couldn't be matched with a calculated one. 1 hadn't finished, and couldn't turn the verdict. That missed our marks, which were a median of 2.5%, nine in ten within 6%, four signs in five, and differences to 50%."], "members": [{"member": "NEt₂", "note": "Here it's the mean scissor of SiH₂ on two O.", "r²SCAN+rVV10": 996.0, "rev-vdW-DF2": 961.0, "PBEsol": 946.0}, {"member": "NHtBu", "note": "Here it's the mean scissor of SiH₂ on two O.", "r²SCAN+rVV10": 997.0, "rev-vdW-DF2": 961.0, "PBEsol": 946.0}], "agreement": {"margin": 10.0, "all methods": {"on_each_member's_sign": {"agree": 2, "disagree": 0}, "on_each_pair's_order": {"agree": 0, "disagree": 0, "too_close_to_tell": 1}}, "rev-vdW-DF2 against r²SCAN+rVV10": {"on_each_member's_sign": {"agree": 2, "disagree": 0}, "on_each_pair's_order": {"agree": 0, "disagree": 0, "too_close_to_tell": 1}, "mean_difference": -35.5, "mean_absolute_difference_as_percent_of_the_mean_size": 3.6, "mean_absolute_difference_in_changes_between_members_as_percent_of_their_mean_size": null}, "PBEsol against r²SCAN+rVV10": {"on_each_member's_sign": {"agree": 2, "disagree": 0}, "on_each_pair's_order": {"agree": 0, "disagree": 0, "too_close_to_tell": 1}, "mean_difference": -50.5, "mean_absolute_difference_as_percent_of_the_mean_size": 5.1, "mean_absolute_difference_in_changes_between_members_as_percent_of_their_mean_size": null}}}]}